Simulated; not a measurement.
{"series": "Core levels after a step on α-cristobalite SiO₂(101) with 4.9 single silanols per nm²: first HfL₄ binds at O–H and loses L as HL; and in this step MeNH₂ replaces the grafted group's L with NHMe, releasing HL", "what_changes": "the ligand L", "about": "These values are gathered from the members' own records, and the series may have further members that aren't given here. A pair of members is compared in the methods that have both. The methods disagree on it if two put it in opposite orders, each by more than any stated margin, and it's otherwise too close to tell if one is within that margin. Signs are counted likewise. A percentage is null where the mean size is within the margin. Agreement between methods doesn't show that they're right.", "quantities": [{"quantity": "Hf 4f7/2 binding energy from the clean face's vacuum level, in eV", "methods_and_checks": ["Plane-wave PAW DFT in VASP 6.6.1, as the difference of total energies with and without a core hole, corrected on a surface for the hole's periodic images. Each functional takes the same structure, which r²SCAN+rVV10 in our DFT code relaxed, mostly from a learned potential's proposal. Each element's binding energies are tied to one measured line, so the functionals' agreement on their size shows little, and it's their changes between members that test them. The runs have a frozen core, and on our test molecules r²SCAN's 2p shifts of Al, Si, P and S were on average 6 to 7% larger than all-electron PySCF's, by up to 0.6 eV, and some metals' were off by as large a share or more. A small shift whose initial- and final-state parts nearly cancel can be off by a larger one. A member with unlike atoms of an element gives the sort that its note names. Unless the quantity names an element, that atom can be of another element from one member to the next, as the one that binds comes first. Outside metals each face has its own zero, its vacuum level, so a change of binding energy between faces includes that of their potentials, and spectra wouldn't show it as it stands. Members can differ in their site and coverage, and their own records have the known errors."], "members": [{"member": "Cl", "note": "4f7/2 of Hf in CH4Cl2HfN, bonded to N and 2 Cl, and to 2 O of the surface; its sort is unchecked against measurements", "r²SCAN": 22.85, "HSE06": 22.86, "PBEsol": 22.47}, {"member": "NEtMe", "note": "4f7/2 of Hf in C7H20HfN3, bonded to 3 N, and to 2 O of the surface; its own record has a doubt; its sort is unchecked against measurements", "r²SCAN": 20.98, "HSE06": 20.99, "PBEsol": 20.67}], "agreement": {"margin": 0.1, "all methods": {"on_each_member's_sign": {"agree": 2, "disagree": 0}, "on_each_pair's_order": {"agree": 1, "disagree": 0}}, "HSE06 against r²SCAN": {"on_each_member's_sign": {"agree": 2, "disagree": 0}, "on_each_pair's_order": {"agree": 1, "disagree": 0}, "mean_difference": 0.01, "mean_absolute_difference_as_percent_of_the_mean_size": 0.0, "mean_absolute_difference_in_changes_between_members_as_percent_of_their_mean_size": 0.0}, "PBEsol against r²SCAN": {"on_each_member's_sign": {"agree": 2, "disagree": 0}, "on_each_pair's_order": {"agree": 1, "disagree": 0}, "mean_difference": -0.345, "mean_absolute_difference_as_percent_of_the_mean_size": 1.6, "mean_absolute_difference_in_changes_between_members_as_percent_of_their_mean_size": 3.7}}}, {"quantity": "N 1s binding energy from the clean face's vacuum level, in eV", "methods_and_checks": ["Plane-wave PAW DFT in VASP 6.6.1, as the difference of total energies with and without a core hole, corrected on a surface for the hole's periodic images. Each functional takes the same structure, which r²SCAN+rVV10 in our DFT code relaxed, mostly from a learned potential's proposal. Each element's binding energies are tied to one measured line, so the functionals' agreement on their size shows little, and it's their changes between members that test them. The runs have a frozen core, and on our test molecules r²SCAN's 2p shifts of Al, Si, P and S were on average 6 to 7% larger than all-electron PySCF's, by up to 0.6 eV, and some metals' were off by as large a share or more. A small shift whose initial- and final-state parts nearly cancel can be off by a larger one. A member with unlike atoms of an element gives the sort that its note names. Unless the quantity names an element, that atom can be of another element from one member to the next, as the one that binds comes first. Outside metals each face has its own zero, its vacuum level, so a change of binding energy between faces includes that of their potentials, and spectra wouldn't show it as it stands. Members can differ in their site and coverage, and their own records have the known errors."], "members": [{"member": "Cl", "note": "1s of N in CH4Cl2HfN, bonded to H, C and Hf; its sort is unchecked against measurements", "r²SCAN": 403.78, "HSE06": 403.82, "PBEsol": 403.88}, {"member": "NEtMe", "note": "1s of N in C7H20HfN3, bonded to H, C and Hf; its own record has a doubt; its sort is unchecked against measurements", "r²SCAN": 403.31, "HSE06": 403.35, "PBEsol": 403.41}], "agreement": {"margin": 0.1, "all methods": {"on_each_member's_sign": {"agree": 2, "disagree": 0}, "on_each_pair's_order": {"agree": 1, "disagree": 0}}, "HSE06 against r²SCAN": {"on_each_member's_sign": {"agree": 2, "disagree": 0}, "on_each_pair's_order": {"agree": 1, "disagree": 0}, "mean_difference": 0.04, "mean_absolute_difference_as_percent_of_the_mean_size": 0.0, "mean_absolute_difference_in_changes_between_members_as_percent_of_their_mean_size": 0.0}, "PBEsol against r²SCAN": {"on_each_member's_sign": {"agree": 2, "disagree": 0}, "on_each_pair's_order": {"agree": 1, "disagree": 0}, "mean_difference": 0.1, "mean_absolute_difference_as_percent_of_the_mean_size": 0.0, "mean_absolute_difference_in_changes_between_members_as_percent_of_their_mean_size": 0.0}}}, {"quantity": "C 1s binding energy from the clean face's vacuum level, in eV", "methods_and_checks": ["Plane-wave PAW DFT in VASP 6.6.1, as the difference of total energies with and without a core hole, corrected on a surface for the hole's periodic images. Each functional takes the same structure, which r²SCAN+rVV10 in our DFT code relaxed, mostly from a learned potential's proposal. Each element's binding energies are tied to one measured line, so the functionals' agreement on their size shows little, and it's their changes between members that test them. The runs have a frozen core, and on our test molecules r²SCAN's 2p shifts of Al, Si, P and S were on average 6 to 7% larger than all-electron PySCF's, by up to 0.6 eV, and some metals' were off by as large a share or more. A small shift whose initial- and final-state parts nearly cancel can be off by a larger one. A member with unlike atoms of an element gives the sort that its note names. Unless the quantity names an element, that atom can be of another element from one member to the next, as the one that binds comes first. Outside metals each face has its own zero, its vacuum level, so a change of binding energy between faces includes that of their potentials, and spectra wouldn't show it as it stands. Members can differ in their site and coverage, and their own records have the known errors."], "members": [{"member": "Cl", "note": "1s of C in CH4Cl2HfN, bonded to 3 H and N; its sort is unchecked against measurements", "r²SCAN": 291.1, "HSE06": 291.12, "PBEsol": 291.04}, {"member": "NEtMe", "note": "1s of C in C7H20HfN3, bonded to 3 H and N; its own record has a doubt; its sort is unchecked against measurements", "r²SCAN": 290.84, "HSE06": 290.87, "PBEsol": 290.78}], "agreement": {"margin": 0.1, "all methods": {"on_each_member's_sign": {"agree": 2, "disagree": 0}, "on_each_pair's_order": {"agree": 1, "disagree": 0}}, "HSE06 against r²SCAN": {"on_each_member's_sign": {"agree": 2, "disagree": 0}, "on_each_pair's_order": {"agree": 1, "disagree": 0}, "mean_difference": 0.025, "mean_absolute_difference_as_percent_of_the_mean_size": 0.0, "mean_absolute_difference_in_changes_between_members_as_percent_of_their_mean_size": 3.8}, "PBEsol against r²SCAN": {"on_each_member's_sign": {"agree": 2, "disagree": 0}, "on_each_pair's_order": {"agree": 1, "disagree": 0}, "mean_difference": -0.06, "mean_absolute_difference_as_percent_of_the_mean_size": 0.0, "mean_absolute_difference_in_changes_between_members_as_percent_of_their_mean_size": 0.0}}}, {"quantity": "shift from the substrate's own line, of a surface atom that the species has changed, in eV", "methods_and_checks": ["Plane-wave PAW DFT in VASP 6.6.1, as the difference of total energies with and without a core hole, corrected on a surface for the hole's periodic images. Each functional takes the same structure, which r²SCAN+rVV10 in our DFT code relaxed, mostly from a learned potential's proposal. Each element's binding energies are tied to one measured line, so the functionals' agreement on their size shows little, and it's their changes between members that test them. The runs have a frozen core, and on our test molecules r²SCAN's 2p shifts of Al, Si, P and S were on average 6 to 7% larger than all-electron PySCF's, by up to 0.6 eV, and some metals' were off by as large a share or more. A small shift whose initial- and final-state parts nearly cancel can be off by a larger one. A member with unlike atoms of an element gives the sort that its note names. Unless the quantity names an element, that atom can be of another element from one member to the next, as the one that binds comes first. Outside metals each face has its own zero, its vacuum level, so a change of binding energy between faces includes that of their potentials, and spectra wouldn't show it as it stands. Members can differ in their site and coverage, and their own records have the known errors."], "members": [{"member": "Cl", "note": "1s of surface O bonded to Si, and to Hf of the species; its sort is unchecked against measurements", "r²SCAN": -0.88, "HSE06": -0.87, "PBEsol": -0.82}, {"member": "NEtMe", "note": "1s of surface O bonded to Si, and to Hf of the species; its own record has a doubt; its sort is unchecked against measurements", "r²SCAN": -1.63, "HSE06": -1.62, "PBEsol": -1.57}], "agreement": {"margin": 0.1, "all methods": {"on_each_member's_sign": {"agree": 2, "disagree": 0}, "on_each_pair's_order": {"agree": 1, "disagree": 0}}, "HSE06 against r²SCAN": {"on_each_member's_sign": {"agree": 2, "disagree": 0}, "on_each_pair's_order": {"agree": 1, "disagree": 0}, "mean_difference": 0.01, "mean_absolute_difference_as_percent_of_the_mean_size": 0.8, "mean_absolute_difference_in_changes_between_members_as_percent_of_their_mean_size": 0.0}, "PBEsol against r²SCAN": {"on_each_member's_sign": {"agree": 2, "disagree": 0}, "on_each_pair's_order": {"agree": 1, "disagree": 0}, "mean_difference": 0.06, "mean_absolute_difference_as_percent_of_the_mean_size": 4.8, "mean_absolute_difference_in_changes_between_members_as_percent_of_their_mean_size": 0.0}}}]}